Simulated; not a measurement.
{"formula": "Hf2SnC", "space_group": "P6_3/mmc", "property": "a first look at the mean thermal expansion and, from orthorhombic up, each axis's", "method": {"name": "quasi-harmonic phonons in a learned potential, starting from the crystal as relaxed in r²SCAN", "program": "the learned potential PET-OMAD", "settings": {"potential": "PET-OMAD"}, "run_in": "PET-OMAD", "by_quantity": ["bulk modulus: PET-OMAD, Reuss's bound at 300 K, on a structure that the potential relaxed and DFT didn't", "Grüneisen parameter: PET-OMAD, quasi-harmonic to first order, on a structure that the potential relaxed and DFT didn't, at 300 K", "heat capacity: PET-OMAD, quasi-harmonic to first order, at constant pressure, on a structure that the potential relaxed and DFT didn't, at 300 K", "linear thermal expansion: PET-OMAD, quasi-harmonic to first order, on a structure that the potential relaxed and DFT didn't, at 300 K; a mean over directions", "mean linear thermal expansion: PET-OMAD, quasi-harmonic to first order, on a structure that the potential relaxed and DFT didn't; a mean over directions"], "in_general": "The potential, not DFT, relaxes the crystal, whose phonons are calculated with it pulled and pushed. Grüneisen's relation gives the expansion, at the volume of 0 K. A potential's phonons can change erratically with strain. Which axis expands most is often wrong. The potential gives the forces and stresses. Our own scripts relax the crystal and take its compliance and force constants by finite differences, phonopy interpolates those, and the scripts sum over the modes.", "caveats": ["The phonons are on a dense mesh, with the crystal pulled and pushed a little. The axes are those of its cell in P6_3/mmc, with a = 3.31 and c = 14.36 Å. The values along them are very unsure: the length of our pulls alone can part two equivalent directions by 10 × 10⁻⁶/K, as it did when hcp Zr was treated as orthorhombic.", "In our test PET-OMAD ranked the axes rightly for only 11 of 22 crystals. It leaves out electrons, spins, defects, melting and other changes of phase, and any anharmonicity beyond the modes' shift with strain.", "This first-order formula was chosen here over the full quasi-harmonic one because it matched measured expansions better, and this crystal may have been among those compared."]}, "notes": ["Thermal expansion, quasi-harmonic to first order, in the learned potential PET-OMAD, which learned PBEsol. The potential itself relaxed the crystal, to 16.98 Å³ per atom, and every value here is for that structure, which DFT didn't relax. The phonons are on a dense mesh, with the crystal pulled and pushed a little. The axes are those of its cell in P6_3/mmc, with a = 3.31 and c = 14.36 Å. The values along them are very unsure: the length of our pulls alone can part two equivalent directions by 10 × 10⁻⁶/K, as it did when hcp Zr was treated as orthorhombic. In our test PET-OMAD ranked the axes rightly for only 11 of 22 crystals. It leaves out electrons, spins, defects, melting and other changes of phase, and any anharmonicity beyond the modes' shift with strain."], "values": {"mean_linear_thermal_expansion_at_300_K_by_a_learned_potential_in_10⁻⁶/K": 8.7, "mean_linear_thermal_expansion_from_300_to_1000_K_by_a_learned_potential_in_10⁻⁶/K": 9.4, "mean_Grüneisen_parameter_at_300_K_by_a_learned_potential": 1.64, "thermal_pressure_coefficient_at_300_K_by_a_learned_potential_in_MPa/K": 3.43, "Reuss_bulk_modulus_at_300_K_by_a_learned_potential_in_GPa": "128.7 (and 133.9 at 0 K without vibrations)", "heat_capacity_at_constant_pressure_at_300_K_by_a_learned_potential_in_J/(K·mol_of_atoms)": 21.8, "thermal_expansion_along_a_at_300_K_by_a_learned_potential_in_10⁻⁶/K": 6.5, "thermal_expansion_along_b_at_300_K_by_a_learned_potential_in_10⁻⁶/K": 6.5, "thermal_expansion_along_c_at_300_K_by_a_learned_potential_in_10⁻⁶/K": 13.2}, "structure": {"cell": {"a": 3.329, "c": 14.432}, "sites": [["Hf", "4f", "1/3", "2/3", 0.585], ["Sn", "2c", "1/3", "2/3", 0.25], ["C", "2a", 0, 0, 0]], "relaxed_in": "r²SCAN", "starting_structure": "a calculated one from the Materials Project"}, "notes_on_the_results": {"notes": ["At 300 K the mean linear coefficient is 8.7 × 10⁻⁶/K: 6.5 across c and 13.2 along c. The mean coefficient is 6.1 at 100 K, 7.9 at 200 K, 9.1 at 400 K, 9.3 at 500 K, 9.5 at 700 K, 9.6 at 1000 K and 9.7 at 1300 K, and averages 9.4 from 300 to 1000 K. The modes and the stiffness are kept as at 0 K, so a real crystal's coefficient usually rises further when hot.", "At 300 K the coefficient is the mean Grüneisen parameter, 1.64, times the heat capacity, 2.10 J/(K cm³), over three times the bulk modulus, 131.7 GPa by Reuss's bound, all at the volume that zero-point motion gives at 0 K. The first two multiply to the thermal pressure coefficient, by which the pressure rises at fixed volume: 3.43 MPa/K.", "The lowest third of the modes, at 95 cm⁻¹ on average and with 51% of their kinetic energy on Hf, have a Grüneisen parameter of 1.84, and add 3.7 × 10⁻⁶/K to the mean coefficient. For the middle third (146 cm⁻¹, 83% on Hf) those are 1.54 and 3.0, and for the highest (476 cm⁻¹, 74% on C) 1.48 and 2.0.", "If the cell were held, the thermal pressure would grow by 3.09 across c and 4.18 along c, in MPa/K. The compliances that turn that into strain, at the volume of 0 K, are S₁₁ + S₁₂ = 4.02, S₁₃ = −1.43 and S₃₃ = 5.27 per TPa.", "Zero-point motion changes the static crystal's volume by +0.44%, and warming to 300 K by a further +0.56%. That takes the bulk modulus from the static crystal's 133.9 GPa to 128.7. The heat capacity at 300 K is 21.5 J/(K·mol of atoms) at constant volume, and 21.8 at constant pressure."]}, "run_times": {"this_calculation": ["The learned potential PET-OMAD, relaxation (8 atoms): 11 s on 4 vCPUs (AMD EPYC).", "The learned potential PET-OMAD, relaxation, and quasi-harmonic phonons in supercells (8-atom unit cell): 2.2 min on 4 vCPUs (AMD EPYC).", "Together these used 9.7 vCPU-minutes."]}}